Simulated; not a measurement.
{"formula": "MnPt3Zn4", "space_group": "I4/mmm", "property": "relaxed structure and formation energy", "method": {"name": "r²SCAN", "program": "our DFT code", "known_error": "On magnetic metals in our tests, it missed measured formation enthalpies by 0.08 eV per atom and volumes by 2% on average. Its competing phases and elements may have used any of our builds. Put on one zero, their energies agreed within 0.13 meV per atom in nine of ten, but about one magnetic run in fifty ended in another state."}, "notes": ["A learned potential took the relaxation's first steps, and DFT finished it. No distortion of lower symmetry was looked for, except any that an order of spins or orbitals brings, so the crystal may be unstable against one.", "The values with spin–orbit coupling rest on a further run, with no atom moved and the spins started along c. All the others leave it out. In our tests on six compounds, our DFT code and VASP differed by 0.01 eV per atom on average in the coupling's effect on the formation energy.", "The hull is built from a list of measured and predicted phases of these elements, in the same method. Most of those were relaxed by a learned potential and then loosely by DFT, which in a few left the potential's cell as it was.", "In our tests the cohesive energies of 22 transition metals missed by 0.4 eV per atom on average, and a compound carries its elements' errors in proportion.", "The states at the Fermi level are averaged over about 0.1 eV.", "A label such as Pt1 counts that element's sites, in the structure's order.", "The formation energy is relative to antiferromagnetic δ-Mn (lower in r²SCAN than its usual form), fcc Pt and hcp Zn.", "Our list of phases has no other structure of this formula, so none was compared.", "r²SCAN can give a metal moments that are too large, or that the real one lacks, and can choose the wrong order."], "caution": "Some of these results are doubtful; see the notes after them.", "values": {"formation_energy_eV_per_atom": -0.502, "energy_above_hull_meV_per_atom": 72, "cohesive_energy_eV_per_atom": 3.77, "band_gap_eV": 0.0, "states_at_fermi_level_per_eV_per_atom": 0.34, "unenhanced_sommerfeld_coefficient_mJ_per_K2_per_mol_of_atoms": 0.8, "density_g_per_cm3": 13.18, "volume_Å3_per_atom": 14.2, "magnetic_order": "ferromagnetic", "kind_of_order_is_decided_in_this_method": false, "net_moment_μB_per_formula_unit": 3.77, "formation_energy_with_spin_orbit_eV_per_atom": -0.476, "band_gap_with_spin_orbit_eV": 0.0, "states_at_fermi_level_with_spin_orbit_per_eV_per_atom": 0.33, "dimensions_of_bonding": 3, "is_polar": false, "nearest_neighbours_Å": {"Pt–Zn": 2.59, "Mn–Zn": 2.66}, "neighbours": {"Mn": "8 Zn at 2.66 Å and 6 Pt (2 at 2.78 and 4 at 3.15 Å)", "Pt1": "8 Zn at 2.66 Å, 2 Pt at 2.96 Å and 4 Mn at 3.15 Å", "Pt2": "8 Zn (4 at 2.59 and 4 at 2.69 Å), 1 Mn at 2.78 Å and 1 Pt at 2.96 Å", "Zn": "6 Pt (2 at 2.59, 2 at 2.66 and 2 at 2.69 Å), 2 Mn at 2.66 Å and 2 Zn at 2.83 and 2.91 Å"}, "lowest_mixture_of_other_formulas": [{"formula": "PtZn2", "space_group": "Cmcm", "share_of_atoms": 0.75, "formation_energy_eV_per_atom": -0.512, "structure_is_from": "Alexandria"}, {"formula": "MnPt", "space_group": "P4/mmm", "share_of_atoms": 0.25, "formation_energy_eV_per_atom": -0.76, "structure_is_from": "the Materials Project"}], "energy_above_that_mixture_meV_per_atom": 72}, "structure": {"cell": {"a": 4.449, "c": 11.482}, "sites": [["Mn", "2a", 0, 0, 0], ["Pt", "2b", 0, 0, 0.5], ["Pt", "4e", 0, 0, 0.2424], ["Zn", "8g", 0, 0.5, 0.1266]], "relaxed_in": "r²SCAN", "before_relaxation": {"source": "a calculated one from the Alexandria database", "space_group": "I4/mmm", "cell": {"a": 4.493, "c": 11.542}, "sites": [["Mn", "2a", 0, 0, 0], ["Pt", "2b", 0, 0, 0.5], ["Pt", "4e", 0, 0, 0.242], ["Zn", "8g", 0, 0.5, 0.1254]]}}, "notes_on_the_results": {"notes": ["The magnetic order is undecided, since the lowest states are too close to rank with confidence."]}, "run_times": {"relaxation_and_ground_state": ["The learned potential PET-OMat, first guess at the structure, which DFT may not use (8 atoms): 10 s on 4 vCPUs (AMD EPYC).", "Our DFT code, r²SCAN single point, 7 runs (spin-polarised): from 10 s (8 atoms, 75 k-points) to 36 s (8 atoms, 1,024 k-points) on 4 vCPUs, summing to 2.1 min.", "Our DFT code, r²SCAN single point, 5 runs (spin-polarised): from 12 s (16 atoms, 384 k-points) to 28 s (32 atoms, 256 k-points) on 16 vCPUs (AMD EPYC), summing to 92 s.", "Our DFT code, r²SCAN relaxation, 4 runs (spin-polarised): from 12 s (16 atoms, 196 k-points, 6 steps) to 23 s (16 atoms, 384 k-points, 5 steps) on 16 vCPUs, summing to 63 s.", "Our DFT code, r²SCAN single point with band energies (8 atoms, 1,024 k-points, bands at 184 k-points, spin-polarised): 16 s on 16 vCPUs (AMD EPYC).", "Our DFT code, r²SCAN single point with density of states (8 atoms, 243 k-points, 1,944-point k-mesh for the density of states, spin-polarised): 10 s on 16 vCPUs (AMD EPYC).", "Our DFT code, r²SCAN+SOC single point with density of states (8 atoms, 243 k-points, 1,944-point k-mesh for the density of states): 30 s on 16 vCPUs (AMD EPYC).", "Together these used 65 vCPU-minutes."]}}